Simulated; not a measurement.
{"formula": "LaIr2Sn2", "space_group": "P4/nmm", "property": "relaxed structure and formation energy", "method": {"name": "r²SCAN", "program": "our DFT code", "known_error": "On alloys and other crystals with few anions or none in our tests, it missed measured formation enthalpies by 0.05 eV per atom and volumes by 1.5% on average. Its competing phases and elements may have used any of our builds. Put on one zero, their energies agreed within 0.13 meV per atom in nine of ten, but about one magnetic run in fifty ended in another state."}, "notes": ["A learned potential took the relaxation's first steps, and DFT finished it. No distortion of lower symmetry was looked for, except any that an order of spins or orbitals brings, so the crystal may be unstable against one.", "The values with spin–orbit coupling rest on a further run, with no atom moved. All the others leave it out. In our tests on six compounds, our DFT code and VASP differed by 0.01 eV per atom on average in the coupling's effect on the formation energy.", "The hull is built from a list of measured and predicted phases of these elements, in the same method. Most of those were relaxed by a learned potential and then loosely by DFT, which in a few left the potential's cell as it was.", "In our tests the cohesive energies of 22 transition metals missed by 0.4 eV per atom on average, and a compound carries its elements' errors in proportion.", "The states at the Fermi level are averaged over about 0.1 eV.", "A label such as Ir1 counts that element's sites, in the structure's order.", "The formation energy is relative to double hcp La, fcc Ir and grey Sn.", "r²SCAN puts grey tin, the reference for Sn, about 0.1 eV per atom too far below white tin, the metal (against the real difference in Mehl et al., arXiv:2010.07168). So a metal's formation energy can be about 0.1 eV too high for each Sn atom, as our fit to measured intermetallics also finds, with a wide scatter. That changes its energy above the hull only where elemental Sn is a competing phase."], "values": {"formation_energy_eV_per_atom": -0.68, "energy_above_hull_meV_per_atom": 0, "cohesive_energy_eV_per_atom": 5.62, "band_gap_eV": 0.0, "states_at_fermi_level_per_eV_per_atom": 0.53, "unenhanced_sommerfeld_coefficient_mJ_per_K2_per_mol_of_atoms": 1.24, "density_g_per_cm3": 11.53, "volume_Å3_per_atom": 21.91, "magnetic_order": "none", "formation_energy_with_spin_orbit_eV_per_atom": -0.666, "band_gap_with_spin_orbit_eV": 0.0, "states_at_fermi_level_with_spin_orbit_per_eV_per_atom": 0.54, "dimensions_of_bonding": 3, "is_polar": false, "nearest_neighbours_Å": {"Ir–Sn": 2.59, "La–Ir": 3.42}, "neighbours": {"La": "8 Ir (4 at 3.42 and 4 at 3.52 Å) and 8 Sn (4 at 3.43 and 4 at 3.53 Å) [1 more Sn at 4.13 Å]", "Ir1": "4 Sn at 2.65 Å, 4 Ir at 3.17 Å and 4 La at 3.52 Å", "Ir2": "5 Sn (1 at 2.59 and 4 at 2.67 Å) and 4 La at 3.42 Å", "Sn1": "4 Ir at 2.67 Å, 4 Sn at 3.17 Å and 4 La at 3.53 Å [distorted cuboctahedron]", "Sn2": "5 Ir (1 at 2.59 and 4 at 2.65 Å) and 4 La at 3.43 Å"}, "lowest_mixture_of_other_formulas": [{"formula": "LaIr2Sn4", "space_group": "Pnma", "share_of_atoms": 0.7, "formation_energy_eV_per_atom": -0.604, "structure_is_by_analogy": true}, {"formula": "LaIr2", "space_group": "Fd-3m", "share_of_atoms": 0.3, "formation_energy_eV_per_atom": -0.781, "structure_is_from": "the Materials Project"}], "energy_above_that_mixture_meV_per_atom": -23}, "structure": {"origin_choice": 2, "cell": {"a": 4.484, "c": 10.897}, "sites": [["La", "2c", 0.25, 0.25, 0.2493], ["Ir", "2a", 0.75, 0.25, 0], ["Ir", "2c", 0.25, 0.25, 0.6327], ["Sn", "2b", 0.75, 0.25, 0.5], ["Sn", "2c", 0.25, 0.25, 0.8707]], "relaxed_in": "r²SCAN", "before_relaxation": {"source": "a calculated one, made by putting other elements into a structure from the Materials Project or the Crystallography Open Database and relaxing it with the learned potential PET-OMat", "space_group": "P4/nmm", "origin_choice": 2, "cell": {"a": 4.505, "c": 10.985}, "sites": [["La", "2c", 0.25, 0.25, 0.2495], ["Ir", "2a", 0.75, 0.25, 0], ["Ir", "2c", 0.25, 0.25, 0.6333], ["Sn", "2b", 0.75, 0.25, 0.5], ["Sn", "2c", 0.25, 0.25, 0.8704]]}}, "notes_on_the_results": {"notes": ["Learned potentials relaxed some other structures of this formula and put them higher, and DFT didn't calculate them. The nearest is in space group I4/mmm, and is estimated to lie about 105 meV per atom higher.", "The relaxed crystal is itself among the listed phases, one built by analogy with a form of LaIr₂Ge₂.", "No lower state came from starting with parallel spins."]}, "run_times": {"relaxation_and_ground_state": ["The learned potential PET-MAD, first guess at the structure, which DFT may not use (10 atoms): 15 s on 4 vCPUs (Intel Xeon).", "Our DFT code, r²SCAN single point, 5 runs (10 atoms): from 9 s (144 k-points, light settings) to 16 s (144 k-points, spin-polarised, light settings) on 4 vCPUs (AMD EPYC), summing to 66 s.", "Our DFT code, r²SCAN relaxation (10 atoms, 196 k-points, 6 steps): 9 s on 16 vCPUs (AMD EPYC).", "Our DFT code, r²SCAN single point with band energies (10 atoms, 196 k-points, bands at 121 k-points): 9 s on 16 vCPUs (AMD EPYC).", "Our DFT code, r²SCAN single point with density of states (10 atoms, 147 k-points, 1,176-point k-mesh for the density of states): 7 s on 16 vCPUs (AMD EPYC).", "Our DFT code, r²SCAN+SOC single point with density of states (10 atoms, 147 k-points, 1,176-point k-mesh for the density of states): 30 s on 16 vCPUs (AMD EPYC).", "Together these used 20 vCPU-minutes."]}}